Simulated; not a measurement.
{"formula": "VNiGa", "space_group": "P-62m", "property": "Bader charges", "method": {"name": "r²SCAN, with Bader's analysis of the density", "program": "our DFT code", "known_error": "In our tests on over 100 crystals, our DFT code's and VASP's mean charges of an element differed by 0.01 e in the median, and by about 0.3 e at most, in perchlorates, where our DFT code's match a calculation with all the electrons."}, "notes": ["Sites are numbered by element in the order of the structure's list, and are given only where an element's atoms differ by 0.05 e or more.", "A Bader charge is not an oxidation state: in a salt it's usually smaller, and in an alloy it also counts how the atoms share the space.", "Our own script averages the atoms' charges, and gives any maximum of the density on a bond between two like atoms of a non-metal or metalloid to those atoms.", "Electrons between the atoms, as in an electride, count as an atom's unless the density has a maximum there.", "The remaining notes are on the crystal's structure and ground state.", "r²SCAN can give a metal moments that are too large, or that the real one lacks, and can choose the wrong order."], "caution": "The crystal's structure or ground state is in some doubt; see the notes after the results.", "values": {"mean_charges_e": {"V": 0.95, "Ni": -0.74, "Ga": -0.21}, "charges_of_unlike_sites_e": {"Ni1": -0.63, "Ni2": -0.8}, "mean_basin_volumes_Å3": {"V": 10.6, "Ni": 13.6, "Ga": 14.1}}, "structure": {"cell": {"a": 6.964, "c": 2.734}, "sites": [["V", "3f", 0.3732, 0, 0], ["Ni", "1a", 0, 0, 0], ["Ni", "2d", "1/3", "2/3", 0.5], ["Ga", "3g", 0.709, 0, 0.5]], "relaxed_in": "r²SCAN", "starting_structure": "a calculated one from the Alexandria database"}, "ground_state": {"method": "r²SCAN", "program": "our DFT code", "energy_above_hull_meV_per_atom": 61, "magnetic_order": "antiferromagnetic"}, "notes_on_the_results": {"notes": ["The remaining notes are on the crystal's structure and ground state.", "The crystal lies 61 meV per atom above another structure of this formula, one from Alexandria in space group P6_3/mmc.", "A non-collinear magnetic order, of which none was calculated, is likely to be lower.", "In its magnetic order, a distortion shifts atoms by up to 0.02 Å, which is averaged out in the structure that is given."]}, "run_times": {"this_property": ["Our DFT code, r²SCAN single point with Bader charges (18 atoms, 441 k-points, spin-polarised): 3.7 min on 16 vCPUs (Intel Xeon)."]}}